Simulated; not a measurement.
{"formula": "K2CuAsBr6", "space_group": "Fm-3m", "property": "relaxed structure and formation energy", "method": {"name": "r²SCAN+rVV10", "program": "dft"}, "notes": ["A learned potential took the relaxation's first steps, and DFT finished it. No distortion of lower symmetry was looked for, except any that an order of spins or orbitals brings, so the crystal may be unstable against one.", "The hull is built from a list of measured and predicted phases of these elements, in the same method. Most of those were relaxed by a learned potential and then loosely by DFT, which in a few left the potential's cell as it was.", "In our tests the cohesive energies of 22 transition metals missed by 0.4 eV per atom on average, and a compound carries its elements' errors in proportion.", "The formation energy is relative to bcc K, fcc Cu, grey As and solid Br₂.", "Our list of phases has no other structure of this formula, so none was compared.", "r²SCAN binds monovalent Cu in halides too weakly against divalent Cu and the metal, by 0.3 to 0.5 eV for each Cu atom in our tests against measurement. So it makes the real CuCl, CuBr and CuI unstable, and halides with less Cu too stable.", "r²SCAN+rVV10 puts Cu's and Ag's filled d levels too high, so such a compound's gap is typically 1 to 2 eV too narrow, and can close."], "caution": "Some of these results are doubtful; see the notes after them.", "values": {"formation_energy_eV_per_atom": -1.029, "energy_above_hull_meV_per_atom": 39, "cohesive_energy_eV_per_atom": 2.82, "band_gap_eV": 0.27, "gap_is_direct": false, "least_direct_gap_eV": 1.53, "density_g_per_cm3": 4.05, "volume_Å3_per_atom": 28.54, "magnetic_order": "none", "dimensions_of_bonding": 3, "is_polar": false, "nearest_neighbours_Å": {"Cu–Br": 2.58, "As–Br": 2.65, "K–Br": 3.7}, "neighbours": {"K": "12 Br at 3.70 Å [KBr₁₂ cuboctahedron]", "Cu": "6 Br at 2.58 Å [CuBr₆ octahedron]", "As": "6 Br at 2.65 Å [AsBr₆ octahedron]", "Br": "1 Cu at 2.58 Å, 1 As at 2.65 Å (Cu–Br–As 180°) and 4 K at 3.70 Å"}, "lowest_mixture_of_other_formulas": [{"formula": "K3As2Br9", "space_group": "P6_3/m", "share_of_atoms": 0.63, "formation_energy_eV_per_atom": -1.139, "structure_is_by_analogy": true}, {"formula": "Cu3Br4", "space_group": "P-43m", "share_of_atoms": 0.21, "formation_energy_eV_per_atom": -0.405, "structure_is_from": "OQMD"}, {"formula": "KBr", "space_group": "Fm-3m", "share_of_atoms": 0.13, "formation_energy_eV_per_atom": -1.979, "structure_is_from": "the Materials Project"}, {"formula": "CuAsBr", "space_group": "R-3m", "share_of_atoms": 0.03, "formation_energy_eV_per_atom": -0.259, "structure_is_by_analogy": true}], "energy_above_that_mixture_meV_per_atom": 39}, "structure": {"cell": {"a": 10.451}, "sites": [["K", "8c", 0.25, 0.25, 0.25], ["Cu", "4a", 0, 0, 0], ["As", "4b", 0.5, 0.5, 0.5], ["Br", "24e", 0.2467, 0, 0]], "relaxed_in": "r²SCAN+rVV10", "before_relaxation": {"source": "a guess, made by putting other elements into a known structure and scaling its cell", "space_group": "Fm-3m", "cell": {"a": 10.589}, "sites": [["K", "8c", 0.25, 0.25, 0.25], ["Cu", "4a", 0, 0, 0], ["As", "4b", 0.5, 0.5, 0.5], ["Br", "24e", 0.2562, 0, 0]]}}, "notes_on_the_results": {"notes": ["With a gap as narrow as this crystal's, r²SCAN+rVV10 can put the wrong valley lowest, as it does in Ge.", "Through its 6 Br, Cu shares corners with 6 As. Through its 6 Br, As shares corners with 6 Cu. That count leaves out K.", "No moments survive from a start with parallel spins.", "The band gap is indirect, from X to L. The least direct gap lies at a point near k = (0.65, 0.5, 0.35). Here k is in the reciprocal axes of the conventional cell."], "on_the_method": {"known_error": "On compounds with a large volume per atom in our tests, it missed measured formation enthalpies by 0.06 eV per atom and volumes by 1.7% on average. Its competing phases and elements may have used any of our builds. Put on one zero, their energies agreed within 0.13 meV per atom in nine of ten, but about one magnetic run in fifty ended in another state."}}, "run_times": {"relaxation_and_ground_state": ["The learned potential PET-MAD, first guess at the structure, which DFT may not use (10 atoms): 10 s on 4 vCPUs (AMD EPYC).", "r²SCAN+rVV10 single point (10 atoms, 3×3×3 k-mesh, spin-polarised): 6 s on 4 vCPUs (AMD EPYC).", "r²SCAN+rVV10 relaxation, 2 runs (10 atoms): 11 s (3×3×3 k-mesh, 5 steps) and 13 s (5×5×5 k-mesh, 3 steps) on 4 vCPUs (Intel Xeon).", "r²SCAN+rVV10 single point with band energies, 3 runs (10 atoms, 5×5×5 k-mesh): from 11 s (bands at 11 k-points) to 18 s (bands at 34 k-points) on 4 vCPUs (Intel Xeon), summing to 45 s.", "Together these used 5.7 vCPU-minutes."]}}